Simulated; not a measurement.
{"formula": "CsCeNb2O7", "space_group": "P4/mmm", "property": "band gap", "method": {"name": "HSE06, without phonons or spin–orbit coupling", "program": "dft", "known_error": "We have no test on such magnets, and in our tests on 44 magnetic insulators of 3d metals HSE06 missed the measured gap by 0.7 eV on average."}, "notes": ["Whether the gap is direct is judged in the zone of the magnetic cell, which is twice as large as the crystal's primitive cell and folds its bands.", "The remaining notes are on the crystal's structure and ground state.", "r²SCAN+U can choose the wrong magnetic order, or give one to a crystal that really has none."], "structure": {"cell": {"a": 3.899, "c": 11.318}, "sites": [["Cs", "1a", 0, 0, 0], ["Ce", "1b", 0, 0, 0.5], ["Nb", "2h", 0.5, 0.5, 0.3018], ["O", "1d", 0.5, 0.5, 0.5], ["O", "2h", 0.5, 0.5, 0.145], ["O", "4i", 0, 0.5, 0.3392]], "relaxed_in": "r²SCAN+U (U = 1 eV on Ce)", "starting_structure": "a calculated one from the Alexandria database"}, "values": {"band_gap_eV": 2.09, "gap_type": "indirect, but nearly direct", "least_direct_gap_eV": 2.1, "sizes_of_the_largest_moments_within_atomic_spheres_μB": {"Ce": 0.96}}, "ground_state": {"method": "r²SCAN+U", "program": "dft", "energy_above_hull_meV_per_atom": 22, "band_gap_eV": 0.59, "magnetic_order": "antiferromagnetic"}, "run_times": {"this_property": ["HSE06 single point with band energies (22 atoms, 25 k-points, bands at 4 k-points, spin-polarised): 4.8 min on 16 vCPUs (Intel Xeon)."]}}